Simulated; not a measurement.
{"formula": "Nb2VRu5B2", "space_group": "P4/mbm", "property": "Mössbauer parameters", "of": {"nucleus": "99Ru"}, "method": {"name": "r²SCAN", "program": "dft", "known_error": "In our tests its isomer shifts missed 11 measured ones by 0.06 mm/s on average, of a range of 1.9."}, "notes": ["The parameters are for atoms at rest. Velocities are for the γ ray of 89.4 keV. The coupling is eQVzz, for the excited level's tabulated quadrupole moment Q of +231 mb (Stone, IAEA, INDC(NDS)-0833, 2021). A site's number counts its element's sites in the structure's order.", "The isomer shift is against Ru metal, from the density at the nucleus by a straight line that is fitted to the measured shifts of 11 sites. Four of those are complex ions, which we calculated in salts of our own choice. We haven't compared this nucleus's calculated couplings with measured ones.", "Where the asymmetry is near 1, the signs and Vzz's axis say little."], "values": {"sites": {"Ru1": {"isomer_shift_mm_per_s": -0.07, "quadrupole_coupling_mm_per_s": 0.38, "Vzz_1e21_V_per_m2": 4.91, "asymmetry": 0.85, "Vzz_axis": "along c"}, "Ru2": {"isomer_shift_mm_per_s": -0.08, "quadrupole_coupling_mm_per_s": -0.28, "Vzz_1e21_V_per_m2": -3.65, "asymmetry": 0.06, "Vzz_axis": "at right angles to c"}}, "mean_isomer_shift_mm_per_s": -0.07}, "structure": {"cell": {"a": 9.284, "c": 2.953}, "sites": [["Nb", "4g", 0.1767, 0.6767, 0], ["V", "2a", 0, 0, 0], ["Ru", "2c", 0, 0.5, 0.5], ["Ru", "8j", 0.0698, 0.2133, 0.5], ["B", "4g", 0.3766, 0.8766, 0]], "relaxed_in": "r²SCAN", "starting_structure": "a calculated one from the Alexandria database"}, "ground_state": {"method": "r²SCAN", "program": "dft", "energy_above_hull_meV_per_atom": 0, "magnetic_order": "none"}, "notes_on_the_results": {"notes": ["By Löwdin's projections, Ru1's d orbitals hold 7.21 electrons, and dxy + dx²−y² − (dxz + dyz)/2 − dz² is +0.06, with z along the axis of Vzz; Ru2's d orbitals hold 7.26 electrons, and dxy + dx²−y² − (dxz + dyz)/2 − dz² is −0.14, with z along the axis of Vzz. These counts move charge from anions to cations, so they compare only between sites with like neighbours, and to about 0.03 electron. A positive imbalance makes Vzz more positive, but uneven p orbitals, which aren't counted, often outweigh it."]}, "run_times": {"this_property": ["r²SCAN single point with electric field gradients, 2 runs (20 atoms): 14 s (352 k-points) and 17 s (700 k-points) on 16 vCPUs (AMD EPYC).", "r²SCAN single point (20 atoms, 352 k-points): 22 s on 16 vCPUs (AMD EPYC).", "Together these used 14 vCPU-minutes."]}}